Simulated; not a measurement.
{"formula": "Ra4VN4", "space_group": "P-1", "property": "relaxed structure and formation energy", "method": {"name": "r²SCAN+rVV10", "program": "dft", "known_error": "On compounds with a large volume per atom in our tests, it missed measured formation enthalpies by 0.06 eV per atom and volumes by 1.7% on average."}, "notes": ["DFT took every step of the relaxation. No distortion of lower symmetry was looked for, except any that an order of spins or orbitals brings, so the crystal may be unstable against one.", "The values with spin–orbit coupling rest on a further run, with no atom moved. All the others leave it out.", "The hull is built from a list of measured and predicted phases of these elements, in the same method. Most of those were relaxed by a learned potential and then loosely by DFT, which in a few left the potential's cell as it was.", "In our tests the cohesive energies of 22 transition metals missed by 0.4 eV per atom on average, and a compound carries its elements' errors in proportion.", "A label such as Ra1 counts that element's sites, in the structure's order.", "The formation energy is relative to bcc Ra, bcc V and N₂ molecules.", "Our list of phases has no other structure of this formula, so none was compared.", "Nearly all the compounds of Ra from which the hull is built are copies of like elements' compounds, so a missing competing phase is likelier than usual.", "Radium has no stable isotope, so this crystal is radioactive."], "caution": "Some of these results are doubtful; see the notes after them.", "values": {"formation_energy_eV_per_atom": -0.918, "energy_above_hull_meV_per_atom": 36, "cohesive_energy_eV_per_atom": 4.34, "band_gap_eV": 0.27, "gap_is_direct": false, "least_direct_gap_eV": 0.36, "density_g_per_cm3": 7.7, "volume_Å3_per_atom": 24.22, "magnetic_order": "none", "formation_energy_with_spin_orbit_eV_per_atom": -0.924, "band_gap_with_spin_orbit_eV": 0.27, "least_direct_gap_with_spin_orbit_eV": 0.36, "dimensions_of_bonding": 3, "is_polar": false, "nearest_neighbours_Å": {"V–N": 1.81, "Ra–N": 2.68}, "neighbours": {"Ra1 and Ra4": "4 N at 2.68 to 3.17 Å [RaN₄, all to one side, with angles of 61 to 166°]", "Ra2": "6 N at 2.88 to 3.06 Å", "Ra3": "6 N (5 at 2.78 to 3.14 and 1 at 3.53 Å), 1 V at 3.39 Å and 2 Ra at 3.55 and 3.64 Å [1 more V at 3.55 Å]", "V": "4 N at 1.81 to 1.85 Å [VN₄ tetrahedron]", "N1, N2 and N4": "1 V at 1.81 to 1.83 Å and 5 Ra at 2.78 to 3.17 Å", "N3": "1 V at 1.85 Å and 5 Ra (4 at 2.68 to 2.86 and 1 at 3.53 Å)"}, "lowest_mixture_of_other_formulas": [{"formula": "Ra2VN3", "space_group": "Cmce", "share_of_atoms": 0.667, "formation_energy_eV_per_atom": -1.217, "structure_is_by_analogy": true}, {"formula": "Ra2N", "space_group": "R-3m", "share_of_atoms": 0.333, "formation_energy_eV_per_atom": -0.428, "structure_is_by_analogy": true}], "energy_above_that_mixture_meV_per_atom": 36}, "structure": {"cell": {"a": 6.84, "b": 7.364, "c": 10.1, "alpha": 113.05, "beta": 90.11, "gamma": 109.54}, "sites": [["Ra", "2i", 0.0693, 0.3142, 0.0638], ["Ra", "2i", 0.1744, 0.7933, 0.4722], ["Ra", "2i", 0.3893, 0.4606, 0.6498], ["Ra", "2i", 0.4132, 0.0693, 0.8489], ["V", "2i", 0.1812, 0.099, 0.282], ["N", "2i", 0.0488, 0.1154, 0.7211], ["N", "2i", 0.1417, 0.3511, 0.3536], ["N", "2i", 0.2479, 0.0494, 0.0969], ["N", "2i", 0.4118, 0.1356, 0.3964]], "relaxed_in": "r²SCAN+rVV10", "before_relaxation": {"source": "a guess, made by putting other elements into another crystal's structure, with its cell estimated from like compounds, by learned potentials and a fit to DFT's volumes", "space_group": "P-1", "cell": {"a": 7.047, "b": 7.709, "c": 10.116, "alpha": 109.52, "beta": 90.53, "gamma": 113.59}, "sites": [["Ra", "2i", 0.0919, 0.3126, 0.048], ["Ra", "2i", 0.1714, 0.789, 0.4686], ["Ra", "2i", 0.3911, 0.4458, 0.6471], ["Ra", "2i", 0.396, 0.0225, 0.8363], ["V", "2i", 0.1751, 0.099, 0.2812], ["N", "2i", 0.0653, 0.1237, 0.7213], ["N", "2i", 0.1312, 0.351, 0.3451], ["N", "2i", 0.2467, 0.0458, 0.0949], ["N", "2i", 0.4104, 0.14, 0.401]]}}, "notes_on_the_results": {"notes": ["With a gap as narrow as this crystal's, r²SCAN+rVV10 can put the wrong valley lowest, as it does in Ge.", "Through its 4 to 6 N, each Ra shares faces with 0 to 1 Ra and 0 to 1 V, edges with 3 to 8 Ra and 1 to 2 V, and corners with 8 to 10 Ra (Ra–N–Ra 85 to 171°) and 0 to 2 V. Through its 4 N, V shares a face with 1 Ra, edges with 6 Ra, and corners with 5 Ra.", "No lower state came from starting with parallel spins.", "The band gap is indirect, from a point near k = (0.35, 0.39, −0.41) to a point near k = (0.29, −0.65, 0.21). At their nearest, the two edges' k-points lie 0.29 Å⁻¹ apart. The least direct gap lies at a point near k = (0.29, −0.65, 0.28). Here k is in the reciprocal axes of the conventional cell.", "In r²SCAN+rVV10, a gap as narrow as this crystal's is often half the real one, or less."]}, "run_times": {"relaxation_and_ground_state": ["r²SCAN+rVV10 single point, 7 runs (18 atoms): from 18 s (36 k-points, light settings) to 1.7 min (24 k-points, spin-polarised) on 16 vCPUs (Intel Xeon), summing to 5.8 min.", "r²SCAN+rVV10 relaxation, 2 runs (18 atoms, 48 k-points): 61 s (2 steps) and 6.8 min (9 steps) on 16 vCPUs (Intel Xeon).", "r²SCAN+rVV10 single point with band energies, 3 runs (18 atoms, 60 k-points): from 58 s (bands at 60 k-points) to 88 s (bands at 190 k-points) on 16 vCPUs, summing to 3.6 min.", "r²SCAN+rVV10+SOC single point with band energies (18 atoms, 36 k-points, bands at 15 k-points): 5.2 min on 16 vCPUs (Intel Xeon).", "Together these used 6.0 vCPU-hours."]}}